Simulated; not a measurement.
{"property": "core-level binding energies and their shifts (XPS)", "surface": "bare anatase TiO₂(101)", "species": "SiHMe3 (trimethylsilane), adsorbed whole. 1 of its H is bonded to 1 Ti of the surface.", "structure_from": "r²SCAN+rVV10 in our DFT code relaxed it, after a search with a learned potential. It's the lowest structure found in which the adsorbate stays whole, and its reactions, which may lead lower, weren't searched for. In that functional it lies at -0.72 eV from the clean slab and the free adsorbate.", "series": ["Core levels after adsorption of trimethylsilyl compounds, Me3SiX, on bare anatase TiO₂(101), changing the group X", "Core levels after adsorption of the methylsilanes on bare anatase TiO₂(101), changing the number of methyl groups", "Core levels after adsorption of SiHMe3 on bare oxides, changing the oxide"], "slab": "The slab was cut from the bulk crystal, with 4 corrugated layers, of which the lowest is held. Its back is bare and relaxed. Here its cell has 96 O, 48 Ti, Si, 10 H and 3 C in all, on 1.16 nm², which makes 0.86 of the added species per nm².", "definition": "A binding energy is the energy that takes one electron out of that atom's core shell, with the other electrons relaxed and the nuclei held, as in the main line of an X-ray photoelectron spectrum (XPS). It counts from the clean face's vacuum level, with the substrate's own lines held where they are on the clean face, as spectra are aligned in practice. A measured spectrum counts from the sample's Fermi level, and so lies several eV lower, so it's the distances between the lines here, the substrate's included, that compare with one. A shift is this line less the other, so that a positive one is a higher binding energy. Its initial-state part is the change in the depth of the shell's Kohn–Sham level without a hole, and its final-state part is the rest, which is negative where the hole is better screened. Satellites, multiplets and vibrations are left out.", "method": "Plane-wave PAW DFT in VASP 6.6.1, in r²SCAN, HSE06 and PBEsol, all on that one structure, with a cutoff of 450 eV, real-space projectors, Gaussian smearing of 0.05 eV, the Γ point, and the Coulomb kernel cut off across the vacuum. The PAW files are O, Ti_sv, Si_GW, H and C. Each energy is the difference of two self-consistent total energies, with and without the hole (ΔSCF). The hole is spherical and has no spin, and the rest of the core is frozen. The runs have no spin. The electron leaves the slab. Our own classical correction turns the thin slab, with a hole in every cell, into a thick solid with one hole. It treats the hole as a charge in a layered dielectric (after Komsa and Pasquarello, Phys. Rev. Lett. 110, 095505, 2013), whose permittivity is the slab's own answer to a field in r²SCAN. With a hole the bands' fillings are held, with few or no empty bands, so VASP's warnings of too few bands and of their order are expected. The energy is minimised until a step gains under 3 meV, or for at most 16 steps (twice, if those still gain over 30), in PBEsol from the ground state's orbitals, and then in each other functional from the last one's. That aims at the state which grows out of the ground state, though where the hole pulls an empty level down, electrons can drift into it. Charges are Bader's, from critic2, and count the hole's own. They're only a rough guide to a shift, since a hole makes its atom's basin swell, and the border between two atoms of one element moves easily. So a species' gain of Bader electrons overstates what the hole draws from the slab, most of all where its atom is bonded to the surface. A bond here is a distance within about 0.4 Å of the sum of two covalent radii.", "scale": "The calculation gives only differences, so each functional is made to match one measured line of each element, which no shift depends on: Si 2p3/2 at 107.1 eV in SiH4 gas (our estimate from the 107.3 eV that Ozaki et al., 2016 give for Si 2p, which we take for the doublet's centre); C 1s at 290.84 eV in CH4 gas (as given by Wang and Chong, 2025); Ti 2p3/2 at 453.8 eV from the Fermi level in titanium (as given by the X-Ray Data Booklet), with HSE06 made to match r²SCAN on TiCl4 gas instead; O 1s at 539.9 eV in H2O gas (as given by Ozaki et al., 2016). ", "known_errors": "Our lab check was on OH, water and small molecules on oxides, half of them on TiO₂. r²SCAN missed 14 measured shifts between two lines of one element in one sample by 0.30 eV on average, or 11% of their mean size (HSE06 by 0.31 eV and PBEsol by 0.29 eV), and by 1.1 at most, and had the right sign in 14 of the 14 of 0.2 eV or more. It missed 4 distances between lines of unlike elements by 0.34 eV on average, or 0.16% (HSE06 by 0.26 eV and PBEsol by 0.53 eV), and by 0.5 at most. That met our own marks. It had no case like this one, with such a species on this sort of substrate, so these values' errors may be larger. A transition metal's own line in a compound is less sure: r²SCAN missed 6 measured shifts of Ti, Cr, Fe and Co between gases by 0.45 eV on average, or 18% (HSE06 by 0.30 eV). The scale of Ti is set in a metallic crystal, and carries over to other materials less well. On such scales r²SCAN's binding energies of gases were off from measurements by -0.1 to +0.1 eV for Sn, -1.2 to -0.3 eV for Ti, -1.1 to -0.3 eV for Cr, +0.3 to +0.4 eV for Fe and +0.2 to +0.9 eV for Co (at most 0.3%), and no other element was tested. A distance between such a line and another element's has that error too, and shifts between like compounds should be surer. On the molecules by which we chose the PAW files, r²SCAN's shifts differed on average from those of all-electron PySCF, whose whole core relaxes, by 0.18 eV for Si (7%; 6 molecules; 0.11 eV in the final-state part alone), 0.05 eV for C (1%; 10 molecules; 0.03 eV in the final-state part alone), 0.09 eV for Ti (3%; 3 molecules; 0.10 eV in the final-state part alone) and 0.03 eV for O (2%; 8 molecules; 0.05 eV in the final-state part alone). In tests on a few insulators and semiconductors, a line moved by 0.03 eV on average and 0.16 at most with the holes twice as far apart, at the same coverage (21 holes, in PBEsol); by 0.03 eV on average and 0.10 at most with a thicker slab (9 holes, in PBEsol); by 0.01 eV on average and 0.08 at most with a finer k-mesh (15 holes, in PBEsol); by 0.03 eV on average and 0.13 at most with a cutoff of 600 eV and exact projectors (9 holes, in r²SCAN). Between our thin slabs of one compound, the distance of the substrate's own lines from each other varies by up to about 0.4 eV (0.7 in SrTiO₃). No shift of a surface species from a free molecule was checked against measurements, and such a one also has the error of the face's vacuum level. The lines are for this coverage, and include the field of the species in the other cells. In three PBEsol tests outside metals, a quarter of the coverage moved a line by 0.14 to 0.37 eV, or 14 to 27% of the species' change to the vacuum level. A line also depends on its structure: bonds 0.02 Å shorter moved one molecule's Hf 4f by 0.22 eV.", "substrate": {"about": "Its own lines are of a hole on one atom near the clean slab's middle, which is only 6 Å under its outermost atoms, moved by their initial-state shifts to the mean of that element's atoms there.", "binding_energy_eV": {"Ti 2p3/2": {"r²SCAN": 463.4, "HSE06": 463.7, "PBEsol": 462.98}, "O 1s": {"r²SCAN": 535.58, "HSE06": 535.64, "PBEsol": 535.67}}, "electronic_permittivity_in_the_slab's_middle_in_r²SCAN": 5.3, "change_of_the_vacuum_level_from_the_clean_face's_in_r²SCAN_eV": -0.61}, "lines": [{"line": "Si 2p3/2", "atom": "Si1", "which_is": "Si in SiHMe3, bonded to H and 3 C", "atoms_like_it_with_itself": 1, "bond_lengths_ang": {"H": [1.51], "C": [1.86, 1.86, 1.86]}, "height_over_the_clean_face's_outermost_heavy_atom_ang": 2.4, "binding_energy_eV": {"r²SCAN": 105.84, "HSE06": 105.92, "PBEsol": 105.78}, "shifts": [{"from": "free SiHMe3's Si bonded to H and 3 C", "eV": {"r²SCAN": -0.13, "HSE06": -0.06, "PBEsol": -0.21}, "initial-state_part_in_r²SCAN_eV": 1.08, "final-state_part_in_r²SCAN_eV": -1.21}], "in_r²SCAN": {"bader_charge_without_and_with_the_hole_e": [2.77, 1.79], "species'_gain_of_bader_electrons_with_the_hole": 0.1, "correction_for_the_hole's_images_already_included_eV": 3.74}}, {"line": "C 1s", "atom": "C2", "which_is": "C in SiHMe3, bonded to 3 H and Si", "atoms_like_it_with_itself": 3, "bond_lengths_ang": {"H": [1.09, 1.09, 1.09], "Si": [1.86]}, "height_over_the_clean_face's_outermost_heavy_atom_ang": 3.4, "binding_energy_eV": {"r²SCAN": 289.66, "HSE06": 289.73, "PBEsol": 289.67}, "shifts": [{"from": "free SiHMe3's C bonded to 3 H and Si", "eV": {"r²SCAN": -0.26, "HSE06": -0.21, "PBEsol": -0.32}, "initial-state_part_in_r²SCAN_eV": 0.7, "final-state_part_in_r²SCAN_eV": -0.96}], "in_r²SCAN": {"bader_charge_without_and_with_the_hole_e": [-0.73, -1.42], "species'_gain_of_bader_electrons_with_the_hole": 0.07, "range_of_the_like_atoms'_initial-state_shifts_from_this_one_eV": [-0.06, 0.08], "correction_for_the_hole's_images_already_included_eV": 3.88}}, {"line": "Ti 2p3/2", "atom": "Ti3", "which_is": "surface Ti bonded to 5 O and H", "atoms_like_it_with_itself": 1, "bond_lengths_ang": {"O": [1.81, 1.83, 1.96, 1.97, 2.04], "H": [2.08]}, "height_over_the_clean_face's_outermost_heavy_atom_ang": -0.8, "binding_energy_eV": {"r²SCAN": 463.28, "HSE06": 463.53, "PBEsol": 462.86}, "shifts": [{"from": "the substrate's own line", "eV": {"r²SCAN": -0.12, "HSE06": -0.17, "PBEsol": -0.12}, "initial-state_part_in_r²SCAN_eV": -0.31, "final-state_part_in_r²SCAN_eV": 0.19}], "in_r²SCAN": {"bader_charge_without_and_with_the_hole_e": [2.26, 2.06], "correction_for_the_hole's_images_already_included_eV": 3.17}}], "agreement_of_the_functionals": {"shifts_whose_sign_they_agree_on": 2, "shifts_whose_sign_they_disagree_on": 0, "other_shifts_within_0.1_eV_of_zero_in_one_or_more": 1, "their_mean_span": "0.10 eV, or 61% of the shifts' mean size"}, "clean_face's_top_atoms'_binding_energies_in_r²SCAN_eV": ["Ti bonded to 5 O, 0.9 Å deep: 463.26", "Ti bonded to 6 O, 1.4 Å deep: 463.46"], "structure": {"about": "In Å, with z along the outward normal. The atoms with lines are numbered, and the rest of the species and the slab's nearest atoms follow.", "cell_ang": [[11.325, 0.0, 0.0], [0.0, 10.247, 0.0], [0.0, 0.0, 28.0]], "atoms": ["Si1 0.00 0.00 0.00", "C2 0.81 1.37 0.96", "Ti3 0.55 1.07 -3.25", "H 0.55 0.11 -1.40", "H 1.90 1.26 0.97", "H 0.47 1.37 2.00", "H 0.58 2.34 0.52", "C 0.50 -1.70 0.55", "H 1.58 -1.83 0.51", "H 0.05 -2.45 -0.11", "H 0.17 -1.90 1.57", "C -1.85 0.21 -0.07", "H -2.30 -0.57 -0.69", "H -2.28 0.12 0.93", "H -2.12 1.19 -0.46", "O 0.57 2.04 -4.78", "O 0.53 2.69 -2.41", "O -1.35 0.59 -3.16", "O 2.45 0.58 -3.11", "O 0.55 -0.87 -3.88", "O -3.21 2.68 -2.44", "O -1.33 -2.43 -2.45", "Ti 0.55 3.84 -3.83", "Ti 2.44 -1.26 -3.86", "Ti -1.33 -1.26 -3.89", "Ti -3.23 1.08 -3.32", "O 2.43 -2.44 -2.44", "O -3.23 -0.88 -3.86"]}, "run_times": ["the ground state of a slab in VASP, in PBEsol and then r²SCAN and then HSE06, with its answer to a field (158 atoms): 5,630 s on 16 vCPUs (AMD EPYC).", "a core hole of a slab in VASP, in PBEsol and then r²SCAN and then HSE06, 3 runs (158 atoms): 2,543 to 4,001 s each on 16 vCPUs (AMD EPYC, Intel Xeon)."]}